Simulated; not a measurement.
{"formula": "Sc3RhIr2", "space_group": "P-3m1", "property": "relaxed structure and formation energy", "method": {"name": "r²SCAN", "program": "our DFT code", "known_error": "On alloys and other crystals with few anions or none in our tests, it missed measured formation enthalpies by 0.05 eV per atom and volumes by 1.5% on average. Its competing phases and elements may have used any of our builds. Put on one zero, their energies agreed within 0.13 meV per atom in nine of ten, but about one magnetic run in fifty ended in another state."}, "notes": ["A learned potential took the relaxation's first steps, and DFT finished it. No distortion of lower symmetry was looked for, except any that an order of spins or orbitals brings, so the crystal may be unstable against one.", "The values with spin–orbit coupling rest on a further run, with no atom moved. All the others leave it out. In our tests on six compounds, our DFT code and VASP differed by 0.01 eV per atom on average in the coupling's effect on the formation energy.", "The hull is built from a list of measured and predicted phases of these elements, in the same method. Most of those were relaxed by a learned potential and then loosely by DFT, which in a few left the potential's cell as it was.", "In our tests the cohesive energies of 22 transition metals missed by 0.4 eV per atom on average, and a compound carries its elements' errors in proportion.", "The states at the Fermi level are averaged over about 0.1 eV.", "A label such as Sc1 counts that element's sites, in the structure's order.", "The formation energy is relative to hcp Sc (ferromagnetic in r²SCAN, unlike the real metal; the moments lower that metal by about 40 meV per Sc atom), fcc Rh and fcc Ir.", "Our list of phases has no other structure of this formula, so none was compared."], "values": {"formation_energy_eV_per_atom": -1.114, "energy_above_hull_meV_per_atom": 1, "cohesive_energy_eV_per_atom": 6.41, "band_gap_eV": 0.0, "states_at_fermi_level_per_eV_per_atom": 0.26, "unenhanced_sommerfeld_coefficient_mJ_per_K2_per_mol_of_atoms": 0.62, "density_g_per_cm3": 10.4, "volume_Å3_per_atom": 16.56, "magnetic_order": "none", "formation_energy_with_spin_orbit_eV_per_atom": -1.099, "band_gap_with_spin_orbit_eV": 0.0, "states_at_fermi_level_with_spin_orbit_per_eV_per_atom": 0.25, "dimensions_of_bonding": 3, "is_polar": false, "nearest_neighbours_Å": {"Sc–Ir": 2.77, "Sc–Rh": 2.78}, "neighbours": {"Sc1": "5 Ir at 2.78 Å, 3 Rh at 2.78 Å and 6 Sc at 3.21 Å", "Sc2": "1 Rh at 2.78 Å, 7 Ir at 2.78 Å and 6 Sc at 3.21 Å", "Sc3": "4 Ir (1 at 2.77 and 3 at 2.78 Å), 4 Rh at 2.78 Å and 6 Sc at 3.21 Å", "Rh": "8 Sc at 2.78 Å and 6 Ir at 3.21 Å", "Ir1": "8 Sc at 2.78 Å and 6 Ir at 3.21 Å", "Ir2": "8 Sc at 2.78 Å and 6 Rh at 3.21 Å", "Ir3": "8 Sc (1 at 2.77 and 7 at 2.78 Å), 3 Rh at 3.21 Å and 3 Ir at 3.21 Å"}, "lowest_mixture_of_other_formulas": [{"formula": "Sc2RhIr", "space_group": "Fm-3m", "share_of_atoms": 0.667, "formation_energy_eV_per_atom": -1.112, "structure_is_from": "the Materials Project"}, {"formula": "ScIr", "space_group": "Pm-3m", "share_of_atoms": 0.333, "formation_energy_eV_per_atom": -1.122, "structure_is_from": "the Materials Project"}], "energy_above_that_mixture_meV_per_atom": 1}, "structure": {"cell": {"a": 4.544, "c": 11.115}, "sites": [["Sc", "2c", 0, 0, 0.2499], ["Sc", "2d", "1/3", "2/3", 0.0833], ["Sc", "2d", "1/3", "2/3", 0.5833], ["Rh", "2d", "1/3", "2/3", 0.3332], ["Ir", "1a", 0, 0, 0], ["Ir", "1b", 0, 0, 0.5], ["Ir", "2d", "1/3", "2/3", 0.8329]], "relaxed_in": "r²SCAN", "before_relaxation": {"source": "a calculated one from the Alexandria database", "space_group": "P-3m1", "cell": {"a": 4.569, "c": 11.19}, "sites": [["Sc", "2c", 0, 0, 0.2498], ["Sc", "2d", "1/3", "2/3", 0.0831], ["Sc", "2d", "1/3", "2/3", 0.5833], ["Rh", "2d", "1/3", "2/3", 0.3332], ["Ir", "1a", 0, 0, 0], ["Ir", "1b", 0, 0, 0.5], ["Ir", "2d", "1/3", "2/3", 0.833]]}}, "notes_on_the_results": {"notes": ["The relaxed crystal is itself among the listed phases, one from Alexandria.", "No lower state came from starting with parallel or opposed spins.", "It has no gap, as the valence and conduction bands overlap, by at least 0.61 eV.", "With spin–orbit coupling it has no gap, as the valence and conduction bands overlap by at least 0.41 eV. Without it there is none, as they overlap by at least 0.61 eV. The two overlaps come from different k-points, so a change in them needn't all be the coupling's."]}, "run_times": {"relaxation_and_ground_state": ["The learned potential PET-MAD, first guess at the structure, which DFT may not use (12 atoms): 10 s on 4 vCPUs (Intel Xeon).", "Our DFT code, r²SCAN single point, 8 runs (12 atoms): from 9 s (243 k-points, light settings) to 27 s (243 k-points, spin-polarised, light settings) on 4 vCPUs (AMD EPYC), summing to 2.2 min.", "Our DFT code, r²SCAN single point, 4 runs (24 atoms, 128 k-points, spin-polarised, light settings): 16 to 33 s each on 16 vCPUs (AMD EPYC), summing to 99 s.", "Our DFT code, r²SCAN relaxation (12 atoms, 243 k-points, 4 steps): 10 s on 16 vCPUs (AMD EPYC).", "Our DFT code, r²SCAN single point with band energies, 2 runs (12 atoms, 243 k-points): 11 s (bands at 139 k-points) and 17 s (bands at 381 k-points) on 16 vCPUs (AMD EPYC).", "Our DFT code, r²SCAN single point with band energies, 2 runs (12 atoms, 243 k-points): 14 s (bands at 12 k-points) and 19 s (bands at 38 k-points) on 4 vCPUs (AMD EPYC).", "Our DFT code, r²SCAN single point with density of states (12 atoms, 144 k-points, 1,152-point k-mesh for the density of states): 7 s on 16 vCPUs (AMD EPYC).", "Our DFT code, r²SCAN+SOC single point with density of states (12 atoms, 144 k-points, 1,152-point k-mesh for the density of states): 44 s on 16 vCPUs (AMD EPYC).", "Our DFT code, r²SCAN+SOC single point with band energies (12 atoms, 144 k-points, bands at 10 k-points): 15 s on 16 vCPUs (AMD EPYC).", "Together these used 66 vCPU-minutes."]}}